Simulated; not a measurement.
{"material": "amorphous SiO₂/largely crystalline HfO₂ with an oxide layer of Zr", "family": "dipole layers between amorphous silica and largely crystalline hafnia", "design": {"dopant": "Zr", "codopant": null, "share": 50}, "added_cations_1e14_per_cm2": {"Zr": 7.26}, "method": "Learned potentials made this structure. NEP89 quenched the two films, and PET-MAD relaxed them, and then, with every mass set to 25 u, melted the middle of the stack at 5000 K, held it at 3200 K for 4.5 ps, cooled it to 1400 K in 9 ps and then to 100 K, and relaxed it. r²SCAN at 500 eV (PAW, Γ point, dipole correction) then relaxed it for up to 12 steps, towards 0.12 eV/Å. Atoms tagged 0 stayed where the potentials put them, and those tagged 2 moved as one body. The undoped stacks' and crystalline oxides' values were calculated beforehand in the DFT code, with the same PAW files. A threshold shift is the vacuum step of a blank, which is the same stack with a layer of HfO₂, less this stack's.", "check_against_measurements": "This method missed its check: for six elements, differences between mean shifts were 0.32 V off, where 0.25 was allowed and predicting no change gives 0.44. That supports a large change's direction, and not its size. The other quantities are unchecked. No measured shift was compared for Zr.", "limits": "There is no silicon channel, gate metal or fixed charge, and the layer was put at the interface by hand. The potentials have no explicit long-range electrostatics. PET-MAD's energies favour large dipoles more than r²SCAN's do, so it probably exaggerates differences between layers. The slab's free faces can set its gap. The melt's height is fixed by an assumed volume for each oxide, which the added thickness mostly repeats.", "note": "This is one small glass. Its step scatters from glass to glass by 0.6 to 1.2 V, depending on the layer, so only the mean of many is a prediction. A state's shares are as the DFT code divides it among the atoms, and another division would give other shares.", "zero_of_the_shifts": "The blank only adds HfO₂ to HfO₂, which should shift nothing, yet its vacuum step lies 0.26 ± 0.05 V from that of the stack with no layer, for an unknown cause. So the zero of these shifts is unsure by about that much, and those from the blank were mostly more negative than the measured ones. This layer's mean shift is negative from the blank and positive from the stack with no layer, so the calculation doesn't show which way it moves a threshold.", "threshold_shift_of_all_cells_V": {"mean": -0.075, "standard_error": 0.065, "cells": 125, "mean_from_the_stack_with_no_layer": 0.199}, "r2SCAN": {"vacuum_step_hafnia_less_silica_eV": -1.549, "slab_gap_eV": 4.045, "highest_filled_state_shares": {"O": 0.95, "Si": 0.0, "Hf": 0.04, "Zr": 0.01}, "lowest_empty_state_shares": {"O": 0.36, "Si": 0.01, "Hf": 0.06, "Zr": 0.56}, "threshold_shift_V": 0.134, "largest_force_left_eV_per_angstrom": 0.113, "dopants": {"Zr": {"effective_coordination_number": 4.91, "oxygen_bond_angstrom": 2.052, "share_of_its_oxygens_on_Si": 0.27, "share_of_its_oxygens_on_Hf": 0.63}}, "Si_O_Si_bridges": 44, "oxygens_on_one_Si": 8, "O_O_bonds": 0}, "structure_from_the_learned_potentials": {"cell_angstrom": [10.5, 10.5, 29.0], "elements": "O O O O O Si Si O Si Si Si O Si Si O O O Si O Si Si O O Si Si Si O O O O O Si O O O O O O O O Si O O O Si O O O O O O O O Si O O O Si Si O Si Si Si O Si O Si O O O O O Hf O O O Hf O Hf O O O O O O O Hf O O O Hf Hf O O O O Hf O O O O O O Hf Hf O Hf O Hf O O Hf O O Hf Hf O O Hf O Hf O Hf O Hf O Hf O O Hf O Hf O O Hf O O O O O O O Hf Hf O O Zr O O O O Zr O Zr Zr Zr O O O Zr O O O Zr Zr O O O", "tags": "101011000000111100101101001100010011001110100001010111001011010010110110211222221212112212212221212111111112222111222112211211122212121221211211111111111111111111111111", "positions_angstrom": [[10.278, 7.423, 10.72], [6.463, 9.793, 5.144], [8.506, 6.219, 12.065], [7.145, 3.904, 5.525], [6.263, 5.029, 12.333], [9.392, 0.769, 8.942], [5.062, 9.721, 5.982], [4.737, 3.018, 6.068], [2.286, 0.317, 6.062], [1.471, 7.931, 7.33], [6.609, 5.971, 8.417], [3.157, 4.156, 7.798], [3.236, 6.297, 11.035], [9.863, 5.922, 11.236], [1.332, 8.193, 8.888], [2.49, 6.979, 12.272], [5.326, 6.929, 8.042], [5.747, 4.28, 6.26], [1.658, 9.338, 11.138], [3.699, 2.698, 7.258], [0.528, 8.748, 10.153], [5.035, 2.755, 11.083], [3.79, 0.089, 5.426], [4.997, 3.942, 12.184], [8.681, 3.822, 6.093], [6.807, 9.943, 8.411], [10.022, 9.981, 9.73], [3.339, 0.762, 10.514], [4.597, 8.189, 5.872], [6.177, 4.528, 7.81], [0.676, 4.201, 8.437], [3.916, 2.161, 10.012], [8.748, 3.639, 7.712], [8.982, 10.395, 5.205], [10.054, 6.261, 16.476], [6.806, 5.918, 9.988], [1.889, 9.407, 6.773], [8.011, 6.479, 7.696], [9.756, 2.207, 9.631], [7.75, 0.65, 8.962], [2.155, 4.338, 9.048], [4.516, 2.015, 8.476], [5.019, 3.558, 13.76], [9.978, 0.842, 7.421], [9.97, 1.032, 5.805], [5.452, 10.163, 7.521], [8.366, 7.775, 5.382], [2.601, 3.127, 10.031], [2.732, 6.909, 7.078], [7.805, 0.599, 15.338], [0.962, 0.732, 5.197], [3.933, 1.233, 15.132], [4.293, 7.328, 10.394], [9.048, 10.372, 16.061], [9.45, 2.54, 5.446], [2.49, 1.681, 6.935], [6.372, 7.704, 11.876], [7.912, 9.303, 5.723], [5.296, 8.493, 10.939], [6.18, 9.199, 9.75], [9.066, 6.73, 6.437], [7.013, 6.262, 11.542], [4.341, 6.862, 6.733], [4.889, 5.607, 5.828], [2.906, 10.216, 11.672], [9.337, 5.275, 5.755], [9.737, 3.716, 8.996], [4.352, 9.44, 11.869], [0.046, 7.358, 6.767], [2.314, 5.743, 9.819], [9.379, 4.871, 10.066], [7.828, 9.237, 7.357], [9.622, 9.373, 22.316], [1.503, 5.916, 19.884], [1.261, 7.76, 18.063], [0.235, 0.623, 22.037], [6.954, 7.623, 23.407], [5.802, 2.373, 23.846], [4.363, 2.371, 22.327], [2.994, 9.365, 23.789], [2.164, 6.704, 15.57], [0.55, 5.874, 23.852], [4.018, 5.886, 19.997], [5.803, 5.876, 23.846], [4.083, 9.326, 20.145], [6.998, 2.342, 19.838], [6.955, 4.124, 23.412], [2.993, 5.868, 23.8], [9.307, 9.455, 20.214], [0.236, 4.122, 22.04], [9.62, 2.374, 22.319], [2.667, 7.595, 19.705], [2.957, 0.622, 21.841], [5.483, 4.121, 22.03], [2.994, 2.364, 23.805], [2.628, 4.356, 14.563], [9.621, 5.874, 22.315], [4.025, 0.62, 18.254], [0.551, 2.371, 23.856], [1.609, 2.43, 19.893], [1.238, 4.204, 18.112], [1.231, 0.525, 18.278], [9.601, 1.878, 19.993], [5.305, 2.341, 18.563], [10.46, 5.768, 18.474], [5.862, 4.202, 18.89], [5.303, 9.45, 18.466], [5.484, 7.62, 22.021], [4.366, 5.869, 22.326], [2.96, 7.609, 21.841], [8.242, 2.377, 23.784], [7.881, 7.714, 19.795], [4.085, 2.353, 20.227], [6.682, 6.156, 20.176], [1.703, 7.619, 23.426], [1.701, 4.118, 23.432], [8.21, 4.123, 21.827], [9.268, 5.881, 20.174], [5.477, 6.088, 18.457], [8.21, 0.627, 21.827], [6.951, 0.624, 23.41], [9.33, 3.906, 18.437], [2.689, 0.626, 19.762], [8.242, 9.374, 23.777], [2.687, 4.155, 19.646], [1.577, 9.325, 20.14], [8.018, 0.656, 19.62], [2.958, 4.111, 21.848], [0.552, 9.371, 23.853], [4.367, 9.37, 22.318], [4.015, 7.715, 18.094], [1.703, 0.619, 23.428], [4.69, 7.071, 14.219], [0.238, 7.624, 22.032], [7.752, 4.354, 19.684], [5.803, 9.373, 23.84], [8.242, 5.877, 23.779], [7.436, 6.033, 14.912], [8.213, 7.621, 21.825], [7.583, 5.569, 17.887], [1.656, 2.157, 16.128], [5.481, 0.623, 22.025], [0.274, 2.409, 18.384], [2.021, 0.52, 14.966], [0.405, 5.151, 12.182], [3.811, 4.939, 11.746], [3.396, 3.156, 15.901], [5.528, 2.655, 16.494], [9.278, 7.723, 18.377], [0.045, 10.401, 15.392], [4.915, 5.769, 16.465], [1.613, 5.85, 13.619], [2.391, 9.208, 15.668], [3.859, 7.715, 15.888], [0.16, 9.35, 18.723], [0.574, 8.005, 15.663], [6.787, 9.485, 19.903], [2.361, 0.388, 13.034], [5.167, 9.418, 16.3], [5.843, 0.777, 15.868], [6.602, 7.834, 17.996], [3.623, 3.552, 17.942], [0.244, 7.351, 13.951], [5.649, 5.427, 14.587], [8.125, 6.892, 16.546], [8.889, 8.747, 16.003], [6.518, 0.633, 17.913], [9.21, 0.342, 17.681]]}, "structure_after_r2SCAN": {"cell_angstrom": [10.5, 10.5, 29.0], "elements": "O O O O O Si Si O Si Si Si O Si Si O O O Si O Si Si O O Si Si Si O O O O O Si O O O O O O O O Si O O O Si O O O O O O O O Si O O O Si Si O Si Si Si O Si O Si O O O O O Hf O O O Hf O Hf O O O O O O O Hf O O O Hf Hf O O O O Hf O O O O O O Hf Hf O Hf O Hf O O Hf O O Hf Hf O O Hf O Hf O Hf O Hf O Hf O O Hf O Hf O O Hf O O O O O O O Hf Hf O O Zr O O O O Zr O Zr Zr Zr O O O Zr O O O Zr Zr O O O", "tags": "101011000000111100101101001100010011001110100001010111001011010010110110211222221212112212212221212111111112222111222112211211122212121221211211111111111111111111111111", "positions_angstrom": [[10.251, 7.424, 10.713], [6.463, 9.793, 5.144], [8.488, 6.211, 12.067], [7.145, 3.904, 5.525], [6.234, 5.032, 12.317], [9.382, 0.772, 8.936], [5.062, 9.721, 5.982], [4.737, 3.018, 6.068], [2.286, 0.317, 6.062], [1.471, 7.931, 7.33], [6.609, 5.971, 8.417], [3.157, 4.156, 7.798], [3.225, 6.3, 11.02], [9.849, 5.924, 11.241], [1.321, 8.189, 8.888], [2.473, 7.013, 12.231], [5.326, 6.929, 8.042], [5.747, 4.28, 6.26], [1.624, 9.347, 11.125], [3.699, 2.698, 7.258], [0.502, 8.745, 10.142], [5.008, 2.746, 11.082], [3.79, 0.089, 5.426], [4.971, 3.94, 12.178], [8.681, 3.822, 6.093], [6.807, 9.943, 8.411], [9.993, 9.972, 9.714], [3.315, 0.747, 10.471], [4.597, 8.189, 5.872], [6.177, 4.528, 7.81], [0.676, 4.201, 8.437], [3.898, 2.152, 10.002], [8.748, 3.639, 7.712], [8.982, 10.395, 5.205], [9.994, 6.29, 16.432], [6.811, 5.919, 9.985], [1.889, 9.407, 6.773], [8.011, 6.479, 7.696], [9.753, 2.206, 9.63], [7.74, 0.661, 8.952], [2.153, 4.334, 9.043], [4.516, 2.015, 8.476], [4.987, 3.561, 13.753], [9.978, 0.842, 7.421], [9.97, 1.032, 5.805], [5.452, 10.163, 7.521], [8.366, 7.775, 5.382], [2.589, 3.12, 10.024], [2.732, 6.909, 7.078], [7.761, 0.651, 15.321], [0.962, 0.732, 5.197], [3.866, 1.243, 15.117], [4.304, 7.304, 10.374], [8.982, 10.393, 16.038], [9.45, 2.54, 5.446], [2.49, 1.681, 6.935], [6.357, 7.705, 11.873], [7.912, 9.303, 5.723], [5.284, 8.483, 10.918], [6.193, 9.186, 9.746], [9.066, 6.73, 6.437], [6.999, 6.261, 11.541], [4.341, 6.862, 6.733], [4.889, 5.607, 5.828], [2.88, 10.214, 11.639], [9.337, 5.275, 5.755], [9.737, 3.715, 8.996], [4.324, 9.432, 11.823], [0.046, 7.358, 6.767], [2.31, 5.739, 9.806], [9.38, 4.863, 10.074], [7.828, 9.237, 7.357], [9.552, 9.406, 22.277], [1.437, 5.959, 19.847], [1.22, 7.811, 18.022], [0.165, 0.656, 21.998], [6.883, 7.655, 23.368], [5.732, 2.406, 23.807], [4.293, 2.404, 22.288], [2.924, 9.397, 23.75], [2.101, 6.757, 15.561], [0.48, 5.906, 23.813], [3.959, 5.912, 19.965], [5.733, 5.909, 23.807], [4.019, 9.361, 20.109], [6.936, 2.365, 19.809], [6.884, 4.156, 23.373], [2.923, 5.9, 23.761], [9.254, 9.482, 20.178], [0.165, 4.154, 22.001], [9.549, 2.406, 22.28], [2.603, 7.633, 19.666], [2.887, 0.654, 21.802], [5.412, 4.154, 21.992], [2.924, 2.396, 23.766], [2.636, 4.432, 14.562], [9.551, 5.906, 22.276], [3.97, 0.647, 18.228], [0.48, 2.403, 23.817], [1.546, 2.472, 19.878], [1.19, 4.238, 18.073], [1.171, 0.574, 18.259], [9.531, 1.918, 19.964], [5.254, 2.37, 18.539], [10.404, 5.799, 18.43], [5.827, 4.227, 18.83], [5.254, 9.476, 18.444], [5.414, 7.652, 21.982], [4.295, 5.902, 22.287], [2.89, 7.642, 21.802], [8.171, 2.41, 23.745], [7.836, 7.742, 19.753], [4.021, 2.388, 20.191], [6.628, 6.185, 20.134], [1.632, 7.651, 23.387], [1.63, 4.151, 23.393], [8.14, 4.156, 21.788], [9.211, 5.924, 20.134], [5.422, 6.11, 18.43], [8.14, 0.66, 21.788], [6.881, 0.656, 23.371], [9.287, 3.946, 18.415], [2.629, 0.662, 19.726], [8.171, 9.406, 23.738], [2.624, 4.193, 19.613], [1.512, 9.355, 20.109], [7.958, 0.683, 19.586], [2.888, 4.144, 21.809], [0.481, 9.404, 23.814], [4.297, 9.402, 22.279], [3.963, 7.746, 18.074], [1.632, 0.652, 23.389], [4.614, 7.122, 14.198], [0.168, 7.656, 21.993], [7.698, 4.381, 19.647], [5.732, 9.406, 23.801], [8.172, 5.91, 23.74], [7.342, 6.08, 14.874], [8.142, 7.654, 21.786], [7.55, 5.59, 17.851], [1.602, 2.19, 16.07], [5.41, 0.656, 21.986], [0.224, 2.452, 18.369], [1.966, 0.542, 14.924], [0.397, 5.172, 12.196], [3.793, 4.949, 11.75], [3.346, 3.17, 15.879], [5.46, 2.659, 16.473], [9.235, 7.754, 18.334], [-0.008, 10.406, 15.394], [4.857, 5.815, 16.438], [1.608, 5.908, 13.612], [2.337, 9.254, 15.643], [3.802, 7.757, 15.882], [0.106, 9.383, 18.687], [0.503, 8.054, 15.628], [6.731, 9.513, 19.878], [2.349, 0.402, 12.995], [5.115, 9.436, 16.281], [5.791, 0.795, 15.838], [6.556, 7.853, 17.968], [3.567, 3.578, 17.92], [0.229, 7.42, 13.902], [5.563, 5.464, 14.562], [8.065, 6.914, 16.507], [8.809, 8.772, 15.961], [6.459, 0.654, 17.887], [9.14, 0.339, 17.658]]}, "run_times": ["melt and quench of 2 cells with the learned potential PET-MAD, 64 runs (168 atoms): 2,068 to 5,684 s each on 4 vCPUs (AMD EPYC, Intel Xeon).", "r²SCAN relaxation, 127 runs (168 atoms): 86 to 1,013 s each on 16 vCPUs (AMD EPYC, Intel Xeon).", "HSE06 single point, 4 runs (168 atoms): 453 to 601 s each on 16 vCPUs (AMD EPYC)."]}